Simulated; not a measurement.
{"formula": "YAgOSe", "space_group": "P4/nmm", "property": "spin–orbit splittings at the band edges", "method": {"name": "r²SCAN with spin–orbit coupling", "program": "dft", "known_error": "In our tests on 11 semiconductors with no atom heavier than tellurium, r²SCAN's split-off energies were typically 5% under the measured ones (in Carrier and Wei, arXiv:cond-mat/0403409), while its gaps are usually too narrow, and its spin splittings have had only one test against measurement (Sakano et al., arXiv:1205.3005)."}, "notes": ["The bands, and so the gap, were made self-consistent with spin–orbit coupling, with no atom moved.", "The crystal has an inversion, which with time reversal keeps every level twofold, so no band's spins are split.", "The remaining notes are on the crystal's structure and ground state.", "r²SCAN puts Cu's and Ag's filled d levels too high, so such a compound's gap is typically 0.6 to 1.1 eV too narrow, and can close."], "structure": {"origin_choice": 2, "cell": {"a": 3.94, "c": 9.43}, "sites": [["Ag", "2a", 0.75, 0.25, 0], ["Y", "2c", 0.25, 0.25, 0.3845], ["O", "2b", 0.75, 0.25, 0.5], ["Se", "2c", 0.25, 0.25, 0.7909]], "relaxed_in": "r²SCAN", "starting_structure": "a calculated one from the Open Quantum Materials Database"}, "values": {"r²SCAN_gap_without_the_coupling_eV": 1.54, "r²SCAN_gap_with_the_coupling_eV": 1.44, "valence_top_at": "Γ", "conduction_bottom_at": "Γ", "valence_spin_splitting_meV": 0, "valence_spin_splitting_coefficient_α_eV_Å": 0, "conduction_spin_splitting_meV": 0, "conduction_spin_splitting_coefficient_α_eV_Å": 0}, "ground_state": {"method": "r²SCAN", "program": "dft", "energy_above_hull_meV_per_atom": 25, "magnetic_order": "none"}, "notes_on_the_results": {"notes": ["Without the coupling, neither edge is a threefold level that lies clear of the other bands, so no split-off energy is given."]}, "run_times": {"this_property": ["r²SCAN+SOC single point with band energies (8 atoms, 64 k-points, with a search for the band edges over many further k-points): 8 s on 16 vCPUs (AMD EPYC)."]}}